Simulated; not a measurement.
{"formula": "TaO2", "space_group": "I4_1/a", "property": "relaxed structure and formation energy", "method": {"name": "r²SCAN", "program": "dft", "known_error": "On oxides and halides in our tests, it missed measured formation enthalpies by 0.07 eV per atom and volumes by 1% on average. Its competing phases and elements may have used any of our builds. Put on one zero, their energies agreed within 0.13 meV per atom in nine of ten, but about one magnetic run in fifty ended in another state."}, "notes": ["A learned potential took the relaxation's first steps, and DFT finished it. No distortion of lower symmetry was looked for, except any that an order of spins or orbitals brings, so the crystal may be unstable against one.", "The values with spin–orbit coupling rest on a further run, with no atom moved. All the others leave it out.", "The hull is built from a list of measured and predicted phases of these elements, in the same method. Most of those were relaxed by a learned potential and then loosely by DFT, which in a few left the potential's cell as it was.", "In our tests the cohesive energies of 22 transition metals missed by 0.4 eV per atom on average, and a compound carries its elements' errors in proportion.", "A label such as Ta1 counts that element's sites, in the structure's order.", "The formation energy is relative to bcc Ta and O₂ molecules.", "The relaxed crystal is itself among the listed phases, one from the Materials Project."], "caution": "Some of these results are doubtful; see the notes after them.", "values": {"formation_energy_eV_per_atom": -2.848, "energy_above_hull_meV_per_atom": 44, "cohesive_energy_eV_per_atom": 7.39, "band_gap_eV": 0.69, "gap_is_direct": false, "least_direct_gap_eV": 0.86, "density_g_per_cm3": 10.07, "volume_Å3_per_atom": 11.71, "magnetic_order": "none", "formation_energy_with_spin_orbit_eV_per_atom": -2.842, "band_gap_with_spin_orbit_eV": 0.67, "least_direct_gap_with_spin_orbit_eV": 0.84, "dimensions_of_bonding": 3, "is_polar": false, "nearest_neighbours_Å": {"Ta–O": 1.95}, "neighbours": {"Ta1": "6 O at 1.95 to 2.14 Å and 1 Ta at 2.68 Å [TaO₆ octahedron, angles 80 to 101°]", "Ta2": "6 O at 1.95 to 2.15 Å and 1 Ta at 2.68 Å [TaO₆ octahedron, uneven bonds, angles 79 to 97°]", "O1": "3 Ta (1 at 2.01, 1 at 2.02 and 1 at 2.09 Å)", "O2": "3 Ta (1 at 1.95, 1 at 2.12 and 1 at 2.15 Å)", "O3": "3 Ta (1 at 1.95, 1 at 2.14 and 1 at 2.15 Å)", "O4": "3 Ta (1 at 2.02, 1 at 2.03 and 1 at 2.07 Å)"}, "lowest_mixture_of_other_formulas": [{"formula": "Ta2O5", "space_group": "C2/c", "share_of_atoms": 0.7, "formation_energy_eV_per_atom": -3.09, "structure_is_by_analogy": true}, {"formula": "Ta4O5", "space_group": "P4_2/nmc", "share_of_atoms": 0.3, "formation_energy_eV_per_atom": -2.428, "structure_is_by_analogy": true}], "energy_above_that_mixture_meV_per_atom": 44}, "measured": ["Measured on TaO2 (P42/mnm): band gap 0.3 eV (film, spectroscopic ellipsometry).", "Measured on TaO2 (tetragonal, P42/mnm): density 10 g/cm³ (298 K).", "Measured on TaO2 (phase not stated): density 10 g/cm³ (tetragonal).", "Measured: volume 11.31 Å³/atom (diffraction)."], "structure": {"origin_choice": 2, "cell": {"a": 13.748, "c": 5.946}, "sites": [["Ta", "16f", 0.1152, 0.1244, 0.4745], ["Ta", "16f", 0.1252, 0.3834, 0.2236], ["O", "16f", 0.0121, 0.3742, 0.9901], ["O", "16f", 0.0263, 0.3756, 0.503], ["O", "16f", 0.1249, 0.0246, 0.7488], ["O", "16f", 0.125, 0.012, 0.2574]], "relaxed_in": "r²SCAN", "before_relaxation": {"source": "a calculated one from the Open Quantum Materials Database", "space_group": "I4_1/a", "origin_choice": 2, "cell": {"a": 13.728, "c": 5.995}, "sites": [["Ta", "16f", 0.1144, 0.1234, 0.4745], ["Ta", "16f", 0.1247, 0.3825, 0.2248], ["O", "16f", 0.0125, 0.3736, 0.9841], ["O", "16f", 0.0275, 0.3764, 0.5073], ["O", "16f", 0.1249, 0.0247, 0.7484], ["O", "16f", 0.1257, 0.0121, 0.2562]]}}, "notes_on_the_results": {"notes": ["With a gap as narrow as this crystal's, r²SCAN can put the wrong valley lowest, as it does in Ge.", "Through its 6 O, each Ta shares edges with 2 Ta, and corners with 8 Ta (Ta–O–Ta 124 to 147°).", "Another structure of this formula, one built by analogy with a form of VO₂, in space group P2_1/c, lies 4 meV per atom below the crystal, which counts as a tie, and has nearly the same volume.", "No lower state came from starting with parallel or opposed spins.", "The band gap is indirect, from a point near k = (0, 0, 0.56) to a point near k = (0.58, 0.08, 0). The least direct gap lies at a point near k = (0.34, 0.09, 0.24). Here k is in the reciprocal axes of the conventional cell.", "At its size, the gap in r²SCAN is typically 20 to 40% too narrow, by our tests, and can be under half the real one."]}, "run_times": {"relaxation_and_ground_state": ["The learned potential PET-MAD, first guess at the structure, which DFT may not use (48 atoms): 10 s on 4 vCPUs (AMD EPYC).", "r²SCAN single point, 4 runs (48 atoms): from 11 s (81 k-points) to 18 s (24 k-points, spin-polarised) on 16 vCPUs (AMD EPYC), summing to 63 s.", "r²SCAN single point, 2 runs (48 atoms, 24 k-points): 22 s (light settings) and 22 s on 4 vCPUs.", "r²SCAN relaxation (48 atoms, 45 k-points, 8 steps): 22 s on 16 vCPUs (AMD EPYC).", "r²SCAN single point with band energies, 3 runs (48 atoms, 48 k-points): from 19 s (bands at 31 k-points) to 20 s (bands at 36 k-points) on 16 vCPUs (AMD EPYC), summing to 58 s.", "r²SCAN+SOC single point with band energies (48 atoms, 24 k-points, bands at 11 k-points): 41 s on 16 vCPUs (AMD EPYC).", "Together these used 53 vCPU-minutes."]}}